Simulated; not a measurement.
{"formula": "SiP2O7", "space_group": "P2_1/c", "property": "electronic permittivity and Born charges", "method": {"name": "HSE06 perturbation theory, with the ions held, on the structure from r²SCAN", "program": "dft", "known_error": "In our tests of HSE06 on 19 crystals without moments, the electronic permittivity was typically 2% from the measured one, and at worst 35% too low."}, "notes": ["The indices and the reflectance, at normal incidence, hold well below the gap and above the vibrations, and the polarisability is by Clausius and Mossotti's relation. A single permittivity is a mean over directions, and the single index and the reflectance follow from the mean electronic permittivity. The principal indices are listed lowest first, and the birefringence is their spread.", "Tensors have x along a and y in the plane of a and b, and a Born tensor is that of the atom at its site's listed position, with a row for each direction of the field. An element's sites are numbered in the structure's order.", "The structure's stability wasn't tested in HSE06.", "The remaining notes are on the crystal's structure and ground state.", "The gap in r²SCAN is typically 20 to 30% too narrow, by our tests."], "values": {"electronic_permittivity": 2.55, "refractive_index": 1.6, "principal_refractive_indices": [1.594, 1.595, 1.599], "birefringence": 0.006, "reflectance_below_the_gap": 0.053, "electronic_polarisability_Å3_per_formula_unit": 9.01, "electronic_permittivity_tensor": [[2.54, 0, 0], [0, 2.56, 0], [0, 0, 2.54]], "born_charges_e": [{"site": "Si", "mean": 4.39, "tensor": [[4.6, 0.23, 0.54], [-0.2, 4.11, -0.03], [-0.52, 0.04, 4.45]]}, {"site": "P1", "mean": 3.8, "tensor": [[3.64, -0.16, -0.29], [0.2, 4.01, 0.11], [0.25, -0.51, 3.74]]}, {"site": "P2", "mean": 3.86, "tensor": [[3.63, -0.17, -0.34], [0.13, 4.23, -0.23], [0.29, 0.33, 3.74]]}, {"site": "O1", "mean": -1.77, "tensor": [[-2.19, -0.9, 0.28], [-0.95, -1.95, 0.34], [0.27, 0.3, -1.17]]}, {"site": "O2", "mean": -1.68, "tensor": [[-2.28, 0.62, -0.36], [0.71, -1.55, 0.26], [-0.28, 0.17, -1.21]]}, {"site": "O3", "mean": -1.72, "tensor": [[-1.13, 0.03, -0.1], [0.1, -1.38, 0.62], [-0.14, 0.72, -2.63]]}, {"site": "O4", "mean": -1.77, "tensor": [[-0.85, 0.03, -0.02], [0.07, -2.94, -1.02], [-0.02, -0.97, -1.52]]}, {"site": "O5", "mean": -1.72, "tensor": [[-1.21, -0.02, -0.07], [0.02, -1.12, 0.27], [-0.15, 0.35, -2.85]]}, {"site": "O6", "mean": -1.7, "tensor": [[-2.16, 0.76, -0.11], [0.89, -1.8, 0.16], [-0.1, 0.24, -1.16]]}, {"site": "O7", "mean": -1.68, "tensor": [[-2.05, 0.7, 0.47], [0.72, -1.6, -0.37], [0.4, -0.2, -1.39]]}]}, "structure": {"cell": {"a": 4.743, "b": 6.336, "c": 14.761, "beta": 90.08}, "sites": [["Si", "4e", 0.2501, 0.0827, 0.1352], ["P", "4e", 0.2544, 0.1912, 0.9274], ["P", "4e", 0.2616, 0.6057, 0.8316], ["O", "4e", 0.048, 0.7415, 0.3685], ["O", "4e", 0.0506, 0.634, 0.5913], ["O", "4e", 0.1631, 0.0071, 0.2472], ["O", "4e", 0.2879, 0.0634, 0.4107], ["O", "4e", 0.339, 0.1678, 0.0253], ["O", "4e", 0.4509, 0.2049, 0.6796], ["O", "4e", 0.4552, 0.0821, 0.863]], "relaxed_in": "r²SCAN", "starting_structure": "a measured one from the Crystallography Open Database"}, "ground_state": {"method": "r²SCAN", "program": "dft", "energy_above_hull_meV_per_atom": 0, "magnetic_order": "none"}, "run_times": {"this_property": ["HSE06 single point (40 atoms, 9 k-points): 23 s on 16 vCPUs (Intel Xeon).", "HSE06 DFPT permittivity and Born charges with their ground state (40 atoms, 9 k-points, further k-points of its own for the field's response): 2.9 min on 16 vCPUs (Intel Xeon).", "Together these used 53 vCPU-minutes."]}}